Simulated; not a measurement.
{"formula": "Pd3Pt2Sb2", "space_group": "C2/m", "property": "Mössbauer parameters", "of": {"nucleus": "121Sb"}, "method": {"name": "r²SCAN", "program": "dft", "known_error": "In our tests its isomer shifts missed 16 measured ones by 0.5 mm/s on average, and its quadrupole couplings missed 83 measured ones of various elements, three of them Sb's, by 10% in the median."}, "notes": ["The parameters are for atoms at rest. Velocities are for the γ ray of 37.13 keV. The coupling is eQVzz, for the ground level's tabulated quadrupole moment Q of −543 mb (Stone, IAEA, INDC(NDS)-0833, 2021).", "The isomer shift is against InSb, from the density at the nucleus by a straight line that is fitted to the measured shifts of 16 sites. In our tests that line put InSb itself at +0.47 mm/s, and not at zero. How well it ranks similar crystals hasn't been tested.", "Spin–orbit coupling is left out, which can move the gradients at and beside Pt and Sb. In our tests it moved some heavy elements' by next to nothing, and Bi's in Bi₂Se₃ by over half."], "values": {"sites": {"Sb": {"isomer_shift_mm_per_s": 1.5, "quadrupole_coupling_mm_per_s": 2.44, "Vzz_1e21_V_per_m2": -5.57, "asymmetry": 0.38, "Vzz_axis": "at 42° to its shortest bond (to Pd)"}}}, "structure": {"cell": {"a": 8.718, "b": 3.897, "c": 8.276, "beta": 118.21}, "sites": [["Pd", "2a", 0, 0, 0], ["Pd", "4i", 0.2725, 0, 0.3893], ["Pt", "4i", 0.2294, 0, 0.8572], ["Sb", "4i", 0.4884, 0, 0.7448]], "relaxed_in": "r²SCAN", "starting_structure": "a calculated one from the Alexandria database"}, "ground_state": {"method": "r²SCAN", "program": "dft", "energy_above_hull_meV_per_atom": 60, "magnetic_order": "none"}, "notes_on_the_results": {"notes": ["By Löwdin's projections, Sb's valence shell holds 1.59 s and 3.29 p electrons, of which the p orbital along the axis of Vzz holds 1.15 electrons, and the two across it 1.07 each on average. These counts move charge from anions to cations, so they compare only between sites with like neighbours, and to about 0.03 electron. In our tests an imbalance of under 0.2 electron followed the gradient poorly. In a few test crystals an s electron was worth about −19 mm/s of shift, and a p electron +1."]}, "run_times": {"this_property": ["r²SCAN single point with electric field gradients, 2 runs (7 atoms): 14 s (1,620 k-points) and 19 s (3,456 k-points) on 16 vCPUs (AMD EPYC).", "r²SCAN single point (7 atoms, 800 k-points): 11 s on 16 vCPUs (AMD EPYC).", "Together these used 12 vCPU-minutes."]}}